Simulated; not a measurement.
{"property": "migration barrier of a dopant or an impurity", "host": "HfSiO4", "host_structure": "zircon-type", "guest": "C", "defect": "interstitial C", "charge": -2, "unpaired_electrons": 0, "choice_of_charge": "A rough first look in r²SCAN tried the charges +4, +2, 0 and −2. This one was taken as the lowest of those over part of the gap. It needn't be the stable one at a given Fermi level.", "definition": "The highest point of the lowest path that was found on which the guest can travel without end in at least one direction, counted from the defect's lowest form (a form is a relaxed local minimum), at a fixed charge and spin. As for diffusion in equilibrium, the path needn't pass through that form, though a guest that starts there has to get out of it first. The guest may take a host atom's site while that atom stays beside it (within 3.3 Å for the lowest form, unless the path has a lower one, and about 4.7 Å on the way, or 0.3 Å more in the larger cell). It leaves out the energy to form the defect, and any trapping at others.", "method": "Plane-wave PAW DFT in our DFT code, on the host's r²SCAN lattice, with the supercell fixed and all atoms free. Forms were relaxed from many starts and joined by climbing-image elastic bands, in r²SCAN at 420 eV, in 96 sites with one mean-value k-point. The search then went on from its low forms and hops in 324 sites with the Γ point. In all it took 87 relaxations and 58 bands in r²SCAN. r²SCAN's barrier is from single points on the deciding structures, at 520 eV with one mean-value k-point. HSE06's adds to each of those the change from r²SCAN to HSE06 in the 96-site cell, where both relaxed the forms and the bands. HSE06 had no search of its own. The barrier has no spin polarisation. Single points at 420 eV, with the searches' k-points, then tested the lowest form and the highest saddle against r²SCAN's triplet and, if that lay under 2.5 eV above, against a start with opposite spins. Warnings about magnetism can come from those. A charged cell has a uniform background, and no correction, which would nearly cancel in a barrier. There is no zero-point, thermal, spin–orbit or added dispersion term.", "known_errors": "Against measured barriers of interstitials, r²SCAN missed 13 in covalent semiconductors, mostly silicon, by 0.11 eV on average (at worst 0.75 too low); 5 of H, Li and He in TiO₂, SnO₂ and In₂O₃ by 0.42 eV on average (at worst 1.15 too low); and 10 loosely measured ones, most in nitrides, by 0.43 eV on average (at worst 1.15 too low). HSE06 did about as well. None was of a halogen or in HfO₂, ZrO₂ or Al₂O₃, and a measured barrier can include trapping or be along a harder direction. The search can miss a lower form or path. A second one, with other random starts and twice the effort, moved 3 of 97 barriers by over 0.1 eV. VASP, on the same structures, came within 0.02 eV of 18 r²SCAN barriers of closed-shell defects in hosts with a gap, on average, and 0.11 at worst.", "migration_barrier_eV": {"r2SCAN": 1.26, "HSE06": 1.37}, "r2SCAN_barrier_is_for_travel": "along [1 0 0]", "directions": {"about": "These are r²SCAN's as relaxed, and those by extent count from form A. Directions and planes are in the conventional cell, and stand for their equivalents, which together may span more dimensions than one path does. All but the lowest had a lighter search, and so are upper bounds.", "r2SCAN_barriers_by_extent_of_travel_eV": {"along [1 0 0]": 1.26, "in all three dimensions": 1.4}}, "path": {"about": "Structures and energies here are r²SCAN's as relaxed, before the final single points, and energies count from form A. A letter stands for all of a form's copies by symmetry, and a hop may be taken either way. Up to five of the lowest forms are listed, with those on the path. Other atoms than those named may lie well off their sites.", "forms": {"A": {"r2SCAN_energy_eV": 0.0, "is": "C 0.5 Å from a site of O, with a displaced O atom 1.5 Å from it. Nearest to the guest are 1 O at 1.51 Å, 1 Si at 1.74 Å and 1 Hf at 2.08 Å."}, "B": {"r2SCAN_energy_eV": 0.51, "is": "C on a site of O, with a displaced O atom 1.5 Å from it. Nearest to the guest are 1 O at 1.48 Å and 1 Si at 1.74 Å."}, "C": {"r2SCAN_energy_eV": 1.12, "is": "C on a site of O, with a displaced O atom 1.5 Å from it. Nearest to the guest are 1 O at 1.47 Å and 1 Si at 1.81 Å."}}, "hops": [{"hop": 1, "between": ["A", "A"], "largest_moves": "C by 2.5 Å, O by 1.1 Å and O by 1.1 Å", "r2SCAN_energies_along_it_eV": [0.0, 0.36, 1.03, 1.26, 1.08, 0.85, 0.22, 0.0], "is_the_highest": true}, {"hop": 2, "between": ["B", "A"], "largest_moves": "O by 1.6 Å and C by 0.6 Å", "r2SCAN_energies_along_it_eV": [0.51, 0.9, 0.66, 0.37, 0.0]}, {"hop": 3, "between": ["C", "B"], "largest_moves": "O by 1.0 Å", "r2SCAN_energies_along_it_eV": [1.12, 1.2, 0.95, 0.6, 0.51]}, {"hop": 4, "between": ["B", "C"], "largest_moves": "O by 1.4 Å", "r2SCAN_energies_along_it_eV": [0.51, 0.59, 0.94, 1.2, 1.12, 1.12]}], "a_sequence_of_hops_that_repeats": [1, 2, 3, 4, 2], "at_the_highest_saddle": "Nearest to the guest are 2 Si at 1.91 Å and 2 O at 2.06 Å."}, "r2SCAN_as_relaxed_by_sites_in_the_supercell_eV": {"96": 1.23, "324": 1.26, "96, for the larger cell's form and saddle": 1.22}, "structures": {"about": "The cells are the host's r²SCAN ones. The atoms are those within 4.5 Å of the guest, in Å from it, as r²SCAN relaxed them. The saddle needn't lie beside the lowest form.", "space_group": "I4_1/amd (141)", "conventional_cell_ang": [[6.582, 0.0, 0.0], [0.0, 6.582, 0.0], [0.0, 0.0, 5.971]], "supercell_ang": [[-9.872, 9.872, 8.957], [9.872, -9.872, 8.957], [9.872, 9.872, -8.957]], "lowest_form": ["C 0.00 0.00 0.00", "O 1.44 0.07 0.45", "Si 0.34 -1.33 -1.07", "Hf 0.47 1.96 0.54", "Hf 0.45 -1.15 1.84", "O 0.52 -2.55 0.01", "O 0.35 0.85 2.53", "O -1.71 -1.40 1.65", "O -0.83 2.22 -1.47", "O -0.82 -1.52 -2.20", "O -1.67 2.14 0.93", "O -2.83 -0.06 -0.57", "O 1.62 -1.29 -2.11", "O 1.66 2.05 -1.41", "Si -2.85 -1.28 0.52", "Si 0.42 2.03 -2.46", "O 2.63 -1.53 1.70", "O 2.59 2.24 0.94", "Hf -2.81 2.03 -0.96", "O 0.39 0.80 -3.53", "O -2.87 -2.49 -0.57", "O 3.82 -0.06 -0.54", "Si 3.74 -1.29 0.54", "Hf -2.86 -1.27 -2.49", "Si -2.85 2.05 2.01", "O 0.44 -3.33 2.39", "O -2.84 0.80 -2.89", "Si 0.42 2.08 3.55", "O 0.44 4.13 0.13", "O 0.44 3.30 2.50", "Hf 0.43 -1.29 -3.99", "O -0.79 -1.25 3.95", "O -2.83 0.82 3.08", "Hf 3.71 2.02 -0.95"], "highest_saddle": ["C 0.00 0.00 0.00", "Si 1.14 1.35 0.72", "Si 1.14 -1.35 -0.72", "O 0.09 1.99 -0.52", "O 0.09 -1.99 0.52", "Hf -1.96 1.54 -0.73", "Hf -1.96 -1.54 0.73", "O 1.58 -0.40 -2.04", "O 1.58 0.39 2.04", "O -2.39 -0.45 -1.23", "O -2.39 0.45 1.23", "O 2.45 1.56 -0.32", "O 2.45 -1.56 0.32", "Hf 1.28 1.67 -2.29", "Hf 1.28 -1.67 2.29", "O -0.82 1.55 -2.71", "O -0.82 -1.55 2.71", "O 1.14 2.71 1.79", "O 1.14 -2.71 -1.79", "Si -2.10 1.65 2.26", "Si -2.10 -1.65 -2.26", "O -1.99 2.84 1.17", "O -1.99 -2.84 -1.17", "O -0.85 -1.55 -3.31", "O -0.85 1.55 3.31", "Hf 1.27 1.60 3.71", "Hf 1.27 -1.60 -3.71", "O -2.05 3.69 -1.17", "O -2.05 -3.69 1.17", "O 1.35 3.78 -1.90", "O 1.35 -3.78 1.90", "O 1.26 0.45 -4.24", "O 1.26 -0.45 4.24", "O -4.13 1.69 -0.36", "O -4.13 -1.69 0.36"]}, "warnings_in_any_run_including_those_set_aside": {"cutoff_below_recommended": "The cutoff of 420 eV is below the recommended 500 eV.", "changed_orbitals": "An atom's p, d or f electrons moved to other orbitals or atoms between two SCF runs.", "neb_electronic_states": "The barrier may be based on energies from two different electronic states.", "neb_end_point": "The last end point is at least 0.442 eV higher than another geometry on the same side of the energy maximum, so the barrier from this end point is underestimated.", "lost_moment": "An atom or the cell lost its initial magnetic moment."}, "run_times": ["a first look at one charge, with several r²SCAN relaxations side by side, in our DFT code (97 atoms): 632 s on 16 vCPUs (AMD EPYC).", "a stretch of the search, which is many r²SCAN relaxations and elastic bands, in our DFT code, 3 runs (97 to 325 atoms): 1,752 to 6,722 s each on 16 vCPUs (AMD EPYC).", "r²SCAN single point, in our DFT code, 2 runs (97 atoms): 22 to 23 s each on 16 vCPUs (AMD EPYC).", "r²SCAN single point, at the higher cutoff and on the finer mesh, in our DFT code, 4 runs (325 atoms): 152 to 169 s each on 16 vCPUs (AMD EPYC).", "relaxations in r²SCAN and then in HSE06, in our DFT code (97 atoms): 95 s on 16 vCPUs (AMD EPYC).", "elastic bands in r²SCAN and then in HSE06, with their ends' relaxations, in our DFT code, 3 runs (97 atoms): 508 to 818 s each on 16 vCPUs (AMD EPYC).", "HSE06 single point, in our DFT code (97 atoms): 59 s on 16 vCPUs (AMD EPYC).", "r²SCAN single points that test a closed shell against spin-polarised states, in our DFT code (325 atoms): 464 s on 16 vCPUs (AMD EPYC).", "r²SCAN and HSE06 single points that test a closed shell against spin-polarised states, in our DFT code, 2 runs (97 atoms): 235 to 268 s each on 16 vCPUs (AMD EPYC)."]}